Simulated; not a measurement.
{"formula": "Tl3Ca2TaS6", "space_group": "C2/m", "property": "effective masses", "method": {"name": "r²SCAN+rVV10 without spin–orbit coupling or phonons, as the bare bands' conductivity masses, averaged over each edge's carriers at 300 K", "program": "The DFT code and BoltzTraP2 26.3.1", "known_error": "In our tests against HSE06 with spin–orbit coupling, r²SCAN's mean masses were 8% off for the electrons of 12 semiconductors and 13% off for the holes of nine, which were mostly too light."}, "notes": ["A carrier's mass is the harmonic mean over directions.", "The distance to the next band is the least at one k-point, among the states within 0.1 eV of the edge.", "Spin–orbit coupling on its heavy atoms can change the masses markedly.", "Coordinates of k are in the reciprocal axes of the conventional cell.", "The remaining notes are on the crystal's structure and ground state.", "Without spin–orbit coupling, a narrow gap in r²SCAN+rVV10 of a compound of Sb, Te, Hg or Tl can be too wide as well as too narrow."], "structure": {"cell": {"a": 6.835, "b": 11.752, "c": 7.598, "beta": 106.87}, "sites": [["Tl", "2a", 0, 0, 0], ["Tl", "4g", 0, 0.3284, 0], ["Ca", "4h", 0, 0.1658, 0.5], ["Ta", "2d", 0, 0.5, 0.5], ["S", "4i", 0.272, 0, 0.7055], ["S", "8j", 0.2128, 0.3522, 0.6943]], "relaxed_in": "r²SCAN+rVV10", "starting_structure": "a calculated one from the Alexandria database"}, "values": {"electron_mass_mₑ": 0.99, "electron_masses_by_direction_mₑ": {"at 14° from the normal to the ab plane": 0.71, "at 14° from a": 1.2, "along b": 1.3}, "electron_density_of_states_mass_mₑ": 0.95, "effective_density_of_conduction_states_at_300_K_per_cm3": 2.3e+19, "conduction_bottom_at": "zone-boundary point k = (0, 1, 0.5)", "distance_to_the_next_conduction_band_eV": 0.2, "hole_mass_mₑ": 0.29, "hole_masses_by_direction_mₑ": {"at 11° from the normal to the ab plane": 0.16, "at 11° from a": 0.48, "along b": 0.56}, "hole_density_of_states_mass_mₑ": 0.33, "effective_density_of_valence_states_at_300_K_per_cm3": 4.8e+18, "valence_top_at": "zone-boundary point k = (0, 0, 0.5)", "distance_to_the_next_valence_band_eV": 1.12}, "ground_state": {"method": "r²SCAN+rVV10", "program": "dft", "energy_above_hull_meV_per_atom": 29, "magnetic_order": "none"}, "run_times": {"this_property": ["r²SCAN+rVV10 single point with band energies, 6 runs (12 atoms, 32 k-points): from 7 s (bands at 55 k-points) to 15 s (bands at 320 k-points) on 16 vCPUs (Intel Xeon), summing to 65 s.", "BoltzTraP2, band interpolation and Boltzmann transport (12 atoms, 4 bands, 695 irreducible k-points): 22 s on 4 vCPUs (AMD EPYC).", "Together these used 19 vCPU-minutes."]}}